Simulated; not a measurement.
{"kind": "the pinning of a ferroelectric domain wall by a point defect", "material": "PbTiO₃", "phase": "the tetragonal perovskite (P4mm), whose non-polar parent is cubic", "condition": "on its own relaxed lattice", "wall": "head-to-tail 90° wall on (101)", "defect": "Ga in place of Ti, with a charge of −1", "site": "at (0.5, 0.5, 0.5) of the non-polar parent's cell", "method": "Plane-wave PAW DFT at 0 K, with no applied field and no zero-point energy, in our DFT code, whose builds are named with the runs below. The main method is r²SCAN+rVV10, on whose forces the structures were relaxed. The periodic cell has 260 sites and two walls, and is 37 Å long. Its vectors are held at the clean cell's for each place. The defect repeats every 9.6 Å along the wall, one to 89 Å², and every energy is for that area. A uniform background balances its charge, with no correction. Its images make a charged sheet, whose field can attract a wall that is more polarisable than a domain. One wall was put at 7 places, 1.4 Å apart. At each, the defect began on its own site, wherever the switching had carried that, and its diffusion wasn't searched. Deep in a domain the defect lies 10.0 Å or more from either wall. Each time DFT relaxed it, the learned potential PET-MAD then relaxed 11 shaken copies, and DFT tried the lowest other forms that it found, and those from the wall's other places, if any. These walls slide easily, so each was held in place by one weighted sum of the polar shifts about it, with steps that PET-MAD proposed, and the barriers are read from those seven energies, which makes them lower bounds. At the lowest place the wall was then let go. The values in r²SCAN, PBEsol, LDA and HSE06 are single points on the main method's structures, which tend to agree better than separate relaxations would. In one test such points' barriers in the LDA and HSE06 changed by 15 mJ/m² with the cell's length, which is more than this wall's whole barrier, so those aren't given. Our DFT code's energies are on a shifted 2×2×1 k-mesh, at a cutoff of 540 eV (510 in HSE06). Its search for lower electronic states was on for each of those points, which were closed shells, without spin.", "numerical_checks": "For 55 cases in AlN, GaN and ZnO, a cell of 1.5 or 2 times the area, with longer columns, changed 54 bindings by 0.012 eV on average (7% of their mean size, and 0.15 eV at most, though some under 0.04 eV rose by half or more), and one by 0.22 eV, or 46% (GaN's N vacancy with a charge of +3, which took another form in the wider cell). But the barrier through the defect, less the clean wall's, fell in 46 of the 47 that have one, on average by about 100% of its mean size, and in nine enough to change its sign. For three defects in PbTiO₃, at 2.25 times the area, those two changes were 27% and 87%. For six at HfO₂'s Pbca wall, at twice the area, they were 7% and 104%, and for a charged vacancy the second changed sign. At another of HfO₂'s (010) walls three bindings fell by 8 to 38%, most for a charged vacancy that had held the wall partway through a step. So barriers, and such bindings, hold only for the cell that is named. Other walls of fluorites, and the niobates, hadn't been compared so. In 16 cases VASP's bindings on the same structures differed by 4% on average. Three times as many shaken copies changed none of 15 defects in AlN, HfO₂ and PbTiO₃ by over 1 meV, but shakes can miss a lower form altogether. Only fluorites can have had such starts, and the method says if they did. ", "series": ["The head-to-tail 90° wall on (101), in PbTiO₃, on its own relaxed lattice, with a defect at (0.5, 0.5, 0.5) of the non-polar parent's cell, in a supercell of 260 sites, changing the defect"], "lab_check": "No measured barrier or binding energy was found, nor any directly measured wall energy, so those are unchecked. The check on walls' widths was missed. In the main method PbTiO₃'s 90° wall has a width 2ξ of 3.5 Å, against 10 to 15 Å imaged at room temperature (65 to 77% less), and its energy of 70 mJ/m² is 40% above an estimate from those images (both as quoted in arXiv:cond-mat/0109257). Its 180° wall on SrTiO₃'s lattice goes from −90% to +90% in 1.4 cells, against 2 to 3 (arXiv:2209.01912). BaTiO₃'s 90° wall couldn't be compared, since its unstrained tetragonal phase is unstable at 0 K. PbTiO₃'s c/a is 1.086 in the main method and 1.167 in plain r²SCAN, against 1.064 at room temperature (2 and 10% more; doi:10.1107/S2052520616005114). Fe paired with an oxygen vacancy pins walls more than Nb does, as the hardening of PZT suggests (PMC5458888).", "doubts": ["Some of these results are doubtful; see the notes after them."], "frame": "The wall lies in the xy plane, with the domain A above it and B below, and a step moves it upwards, so that B grows. From the non-polar parent, A's cations are shifted against its anions towards +x, and B's towards −x, and at a 90° wall both towards +z as well. A row is a line of atoms along x.", "meanings": "The binding energy is how far the lowest of the wall's places lies below the defect deep in the domain that it prefers. It's about zero or negative for a defect that repels the wall. The highest climb is the largest rise from any place to a later one as the wall passes, where steps beyond those calculated are taken to have the clean barrier.", "binding_energy_eV": {"r²SCAN+rVV10": 0.08, "r²SCAN": 0.085, "PBEsol": 0.075, "LDA": 0.089, "HSE06": 0.105}, "energy_deep_in_B_less_that_deep_in_A_eV": {"r²SCAN+rVV10": 0.0, "r²SCAN": 0.001, "PBEsol": 0.001, "LDA": 0.003, "HSE06": 0.003}, "clean_wall's_barrier_eV": {"r²SCAN+rVV10": 0.043, "r²SCAN": 0.047, "PBEsol": 0.047}, "highest_climb_to_pass_the_defect_upwards_and_downwards_eV": {"r²SCAN+rVV10": [0.124, 0.123], "r²SCAN": [0.132, 0.132], "PBEsol": [0.123, 0.122]}, "as_the_wall_passes": {"states": ["defect deep in A", "wall 4.3 Å below the defect", "wall 2.9 Å below the defect", "wall 1.5 Å below the defect", "wall 0.1 Å below the defect", "wall 1.2 Å above the defect", "wall 2.7 Å above the defect", "wall 4.2 Å above the defect", "defect deep in B"], "energies_eV": {"r²SCAN+rVV10": [0.0, -0.042, -0.03, -0.023, -0.08, 0.038, 0.04, 0.0], "r²SCAN": [0.0, -0.044, -0.007, -0.031, -0.023, -0.085, 0.041, 0.042, 0.001], "PBEsol": [0.0, -0.036, 0.0, -0.029, -0.017, -0.075, 0.046, 0.039, 0.001], "LDA": [0.0, -0.038, -0.015, -0.089, 0.046, 0.003], "HSE06": [0.0, -0.046, -0.023, -0.105, 0.043, 0.003]}}, "in_r²SCAN+rVV10": {"clean_wall_energy_mJ_per_m2": 69, "single_domain": {"lattice_Å": {"a": 3.875, "c": 4.21}, "change_of_polarisation_as_the_wall_passes_by_Berry_phases_µC_per_cm2": 142.2}, "deep_in_A": {"Ga in place of Ti": {"distances_to_the_nearest_counter_ions_Å": [1.86, 1.97, 1.98, 1.98, 1.99, 2.59], "Bader_charge": 1.99}, "furthest_move_of_a_host_atom": "O, by 0.19 Å"}, "deep_in_B": {"Ga in place of Ti": {"distances_to_the_nearest_counter_ions_Å": [1.86, 1.97, 1.98, 1.98, 1.99, 2.59], "Bader_charge": 1.99}, "furthest_move_of_a_host_atom": "O, by 0.20 Å"}, "at_the_lowest_of_the_wall's_places": {"Ga in place of Ti": {"distances_to_the_nearest_counter_ions_Å": [1.89, 1.94, 1.98, 1.98, 2.0, 2.46], "Bader_charge": 2.0}, "furthest_move_of_a_host_atom": "O, by 0.11 Å"}}, "from_the_last_filled_level_to_the_first_empty_one_on_the_k-mesh_deep_in_A_deep_in_B_and_at_the_lowest_place_eV": {"r²SCAN+rVV10": [2.3, 2.31, 2.32], "HSE06": [3.18, 3.19, 3.22], "with_the_walls_and_no_defect": {"r²SCAN+rVV10": 2.36, "HSE06": 3.27}}, "structure_in_r²SCAN+rVV10": {"about": "The atoms within 3.9 Å of the defect at the lowest of the wall's places, in Å from it.", "atoms": ["Ga 0.000 0.000 0.000", "O -1.435 0.000 1.234", "O 1.552 0.000 1.155", "O 0.207 1.947 -0.268", "O 0.207 -1.947 -0.268", "O -1.109 0.000 -1.664", "O 1.769 0.000 -1.703", "Pb 2.715 -1.879 0.097", "Pb 2.715 1.879 0.097", "Pb 0.086 1.923 -2.689", "Pb 0.086 -1.923 -2.689", "Pb -2.912 -1.922 0.125", "Pb -2.912 1.922 0.125", "Pb 0.391 -1.918 2.930", "Pb 0.390 1.918 2.930", "Ti -2.533 0.000 2.788", "Ti 0.029 3.864 0.033", "Ti 0.029 -3.864 0.033", "Ti -2.657 0.000 -2.823"]}, "notes_on_the_results": {"doubts": ["The potential steps by 0.14 V at the wall, and the periodic cell distorts that, which can move this charged defect's energies by about 0.07 eV."]}, "run_times": ["r²SCAN+rVV10 relaxation of the unit cell in our DFT code, with starts or steps proposed by the learned potential PET-MAD, and its Berry phases (5 atoms): 31 s on 8 vCPUs (AMD EPYC).", "r²SCAN+rVV10 relaxations and elastic bands of a clean wall in our DFT code, with starts or steps proposed by the learned potential PET-MAD (65 atoms): 1,743 s on 8 vCPUs (AMD EPYC).", "r²SCAN+rVV10 single points in our DFT code, with a search for lower electronic states (65 atoms): 338 s on 8 vCPUs (AMD EPYC).", "r²SCAN+rVV10 relaxations of the clean wall in the defect's cell, in our DFT code, with starts or steps proposed by the learned potential PET-MAD (260 atoms): 1,475 s on 32 vCPUs (AMD EPYC).", "r²SCAN+rVV10 relaxations of the defect with the wall at one place, in our DFT code, with starts or steps proposed by the learned potential PET-MAD, 10 runs (260 atoms): 447 to 2,254 s each on 16 vCPUs (AMD EPYC, Intel Xeon).", "r²SCAN+rVV10 relaxations in our DFT code, where the defect's forms at the wall's places differed, from each other's: 13 s on 16 vCPUs (AMD EPYC).", "r²SCAN+rVV10 single points in our DFT code, with a search for lower electronic states, 2 runs (260 atoms): 1,454 to 4,116 s each on 16 vCPUs (AMD EPYC).", "r²SCAN single points in our DFT code, with a search for lower electronic states, 2 runs (260 atoms): 1,357 to 3,666 s each on 16 vCPUs (AMD EPYC, Intel Xeon).", "PBEsol single points in our DFT code, with a search for lower electronic states, 2 runs (260 atoms): 357 to 868 s each on 16 vCPUs (AMD EPYC, Intel Xeon).", "LDA single points in our DFT code, with a search for lower electronic states, 2 runs (260 atoms): 306 to 884 s each on 16 vCPUs (AMD EPYC).", "HSE06 single points in our DFT code, with a search for lower electronic states (260 atoms): 188 s on one H200.", "HSE06 single points in our DFT code, with a search for lower electronic states (260 atoms): 345 s on one H100."]}